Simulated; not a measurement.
{"formula": "Sc2PdPtSb2", "space_group": "Pm", "property": "Bader charges", "method": {"name": "r²SCAN, with Bader's analysis of the density", "program": "our DFT code", "known_error": "In our tests on over 100 crystals, our DFT code's and VASP's mean charges of an element differed by 0.01 e in the median, and by about 0.3 e at most, in perchlorates, where our DFT code's match a calculation with all the electrons."}, "notes": ["Sites are numbered by element in the order of the structure's list, and are given only where an element's atoms differ by 0.05 e or more.", "A Bader charge is not an oxidation state: in a salt it's usually smaller, and in an alloy it also counts how the atoms share the space.", "Our own script averages the atoms' charges, and gives any maximum of the density on a bond between two like atoms of a non-metal or metalloid to those atoms.", "The values leave out spin–orbit coupling.", "The remaining notes are on the crystal's structure and ground state.", "With spin–orbit coupling a gap in r²SCAN is usually too narrow, so it needn't be nearer the real one than the gap without."], "caution": "The crystal's structure or ground state is in some doubt; see the notes after the results.", "structure": {"cell": {"a": 7.774, "b": 4.488, "c": 14.884, "beta": 100.02}, "sites": [["Sc", "1a", 0, 0, 0], ["Sc", "1a", 0.2497, 0, 0.749], ["Sc", "1a", 0.4991, 0, 0.4991], ["Sc", "1a", 0.7493, 0, 0.2492], ["Sc", "1b", 0.001, 0.5, 0.5], ["Sc", "1b", 0.2508, 0.5, 0.2495], ["Sc", "1b", 0.5007, 0.5, 1], ["Sc", "1b", 0.7507, 0.5, 0.7496], ["Pd", "1a", 0.0627, 0, 0.1878], ["Pd", "1a", 0.5629, 0, 0.6871], ["Pd", "1a", 0.8131, 0, 0.4369], ["Pd", "1b", 0.5629, 0.5, 0.1873], ["Pt", "1a", 0.3118, 0, 0.9362], ["Pt", "1b", 0.0626, 0.5, 0.6877], ["Pt", "1b", 0.3118, 0.5, 0.4368], ["Pt", "1b", 0.8131, 0.5, 0.9364], ["Sb", "1a", 0.1239, 0, 0.3742], ["Sb", "1a", 0.3751, 0, 0.125], ["Sb", "1a", 0.6248, 0, 0.8742], ["Sb", "1a", 0.874, 0, 0.624], ["Sb", "1b", 0.1256, 0.5, 0.8748], ["Sb", "1b", 0.3763, 0.5, 0.6248], ["Sb", "1b", 0.6262, 0.5, 0.3745], ["Sb", "1b", 0.8755, 0.5, 0.1252]], "relaxed_in": "r²SCAN", "starting_structure": "a calculated one from the Open Quantum Materials Database"}, "values": {"mean_charges_e": {"Sc": 1.64, "Pd": -1.15, "Pt": -1.58, "Sb": -0.27}, "charges_of_unlike_sites_e": {"Sb1": -0.26, "Sb2": -0.4, "Sb3": -0.16, "Sb4": -0.28, "Sb5": -0.03, "Sb6": -0.28, "Sb7": -0.38, "Sb8": -0.4}, "mean_basin_volumes_Å3": {"Sc": 11.4, "Pd": 22.9, "Pt": 26.4, "Sb": 27.8}}, "ground_state": {"method": "r²SCAN", "program": "our DFT code", "energy_above_hull_meV_per_atom": 2, "magnetic_order": "none"}, "notes_on_the_results": {"notes": ["The remaining notes are on the crystal's structure and ground state.", "The ground state's band edges weren't searched for again with spin–orbit coupling, so its gap with that may be too wide.", "Without spin–orbit coupling, a narrow gap in r²SCAN of a compound of Sb, Te, Hg or Tl can be too wide as well as too narrow."]}, "run_times": {"this_property": ["Our DFT code, r²SCAN single point with Bader charges (24 atoms, 84 k-points): 42 s on 16 vCPUs (AMD EPYC)."]}}